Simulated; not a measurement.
{"material": "Ta₂Si on α-Ga₂O₃(0001)", "family": "contacts to zinc oxide and gallium oxide", "design": {"semiconductor": "alpha-Ga2O3", "face": "(0001)", "contact": "Ta2Si"}, "name": "Ta₂Si on α-Ga₂O₃(0001)", "semiconductor": "alpha-Ga2O3", "semiconductor_face": "(0001)", "contact": "Ta2Si", "contact_structure": "CuAl₂ type", "contact_space_group": "I4/mcm", "spin": "none, so any magnetic order is left out", "terminating_element": null, "segregated_element": null, "method": "Periodic cells of alternating semiconductor and contact, each with two interfaces and its own orientation of the contact, which takes the strain. The learned potential PET-MAD chose each cell's endings and arrangement. Our DFT code then relaxed all but the semiconductor's middle in r²SCAN (PAW, 480 eV). A barrier joins r²SCAN's Fermi level to the bulk's HSE06 band edges through the electrostatic potential in that middle, with spin–orbit coupling in the valence edge. It and the interface energy are means of the cell's two interfaces. The interface energy is against the bulk semiconductor and the strained contact, whose strain energy is the learned potential's, at the chemical potentials given, which are in the middle of any range that is left free, and against the pure element for any added atoms. That with no reservoir has each cell at the potentials that favour it least, of those that the two crystals allow. A relaxation has settled once its forces are under 0.12 eV/Å and the next step promises under 0.03 eV, or once they are under 0.35 eV/Å and two steps have gained under 0.03 eV.", "check_against_measurements": {"summary": "This method failed its comparison with measurements on such contacts. Against published electron barriers of 28 contacts on ZnO and β-Ga₂O₃, it was 0.57 eV off (root mean square), and 0.28 eV too low on average. The difference between two contacts was 0.75 eV off, which is worse than the 0.25 eV of predicting none, as it makes barriers vary with the metal far more than measured ones do. Compounds and interface energies are unchecked. That comparison came before the search was made to favour stoichiometric faces, and a rerun of most of its cases was still worse than predicting none. The calculated gaps of ZnO and β-Ga₂O₃ are only 2.50 and 4.19 eV, against a measured 3.35 (as quoted in Allen's thesis, University of Canterbury, 2008) and 4.88 (as quoted by Mock et al., Physical Review B 96, 245205, 2017), so hole barriers are probably too low. So these values are this method's, and aren't known to be a real contact's.", "properties": {}}, "notes": ["every interface is clean and at 0 K; the search lets the outer 3 to 4 Å of each crystal mix, which for a reactive metal can take up most or all of the contact, as that may be only 11 Å thick", "the search is short and can miss the lowest arrangement, and the barriers have no image lowering or band bending", "the k-mesh is shifted to leave out the zone's centre, so states at a band's very edge aren't sampled; a negative barrier means that the Fermi level lies in the band, and its size is rough", "VASP supplied the band edges' small steps from the k-mesh to the true extrema, and the spin–orbit shift", "in choosing the cells, any more or less O than a stoichiometric face has was priced at whichever end of the semiconductor's range of chemical potentials favours it least"], "caution": "Some of these results are doubtful; see the notes after them.", "electron_barrier_eV": 0.34, "hole_barrier_eV": 4.28, "hse06_band_gap_eV": 4.62, "interface_energy_J_per_m2": -1.2, "interface_energy_with_no_reservoir_J_per_m2": 1.07, "values_are": "means over the cells", "cells_without_a_result": 0, "barrier_standard_error_eV": 0.5, "barrier_standard_error_is": "from the difference between a cell's two interfaces", "chemical_potentials_against_the_elements_eV": {"Ga": -2.59, "O": -1.72, "Ta": -0.46, "Si": -0.92}, "cells": [{"contact_face": "(110)", "contact_strains_percent": [-1.0, -1.4], "area_angstrom2": 43.0, "formula": "Ga32O54Si12Ta28", "electron_barrier_eV": 0.34, "hole_barrier_eV": 4.28, "interface_energy_J_per_m2": -1.2, "rough_electron_barriers_at_the_semiconductors_upper_and_lower_faces_from_the_field_in_its_middle_eV": [0.84, -0.16], "k_mesh": [6, 4, 1], "largest_force_eV_per_angstrom": 0.109, "relaxation_settled": true, "thickest_mixed_layer_angstrom": 0.0, "contact_atoms": 40, "contact_atoms_over_3.6_angstrom_from_the_semiconductors": 28, "structure_from_the_learned_potential": {"lattice_angstrom": [[4.984, 0.0, 0.0], [0.0, 8.633, 0.0], [-0.117, -2.234, 34.057]], "species": ["Ta", "Ta", "Si", "Si", "Si", "Si", "Ta", "Ta", "Ta", "Ta", "Ta", "Ta", "O", "O", "O", "O", "O", "O", "Ga", "Ga", "Ga", "Ga", "O", "O", "O", "O", "O", "O", "Ga", "Ga", "Ga", "Ga", "O", "O", "O", "O", "O", "O", "Ga", "Ga", "Ga", "Ga", "O", "O", "O", "O", "O", "O", "Ga", "Ga", "Ga", "Ga", "O", "O", "O", "O", "O", "O", "Ga", "Ga", "Ga", "Ga", "O", "O", "O", "O", "O", "O", "Ga", "Ga", "Ga", "Ga", "O", "O", "O", "O", "O", "O", "Ga", "Ga", "Ga", "Ga", "O", "O", "O", "O", "O", "O", "Ga", "Ga", "Ga", "Ga", "O", "O", "O", "O", "O", "O", "Ta", "Ta", "Ta", "Ta", "Ta", "Ta", "Si", "Si", "Si", "Si", "Ta", "Ta", "Ta", "Ta", "Ta", "Ta", "Ta", "Ta", "Si", "Si", "Si", "Si", "Ta", "Ta", "Ta", "Ta", "Ta", "Ta"], "cartesian_positions_angstrom": [[0.071, 2.238, -13.437], [2.563, 6.555, -13.437], [3.818, 4.397, -12.674], [1.326, 0.081, -12.674], [2.56, 2.26, -12.673], [0.068, 6.576, -12.673], [1.331, 4.437, -11.776], [3.823, 0.121, -11.776], [1.247, 1.554, -10.579], [3.739, 5.871, -10.579], [3.834, 2.942, -10.53], [1.342, 7.258, -10.53], [4.379, 1.164, -9.544], [1.887, 5.481, -9.544], [1.674, 0.072, -9.035], [4.166, 4.388, -9.035], [2.162, 2.606, -9.015], [4.654, 6.922, -9.015], [4.948, 8.599, -8.127], [2.456, 4.283, -8.127], [2.421, 1.412, -7.548], [4.913, 5.728, -7.548], [3.438, 8.62, -6.866], [0.945, 4.303, -6.866], [0.691, 1.322, -6.799], [3.184, 5.639, -6.799], [0.735, 7.3, -6.716], [3.228, 2.983, -6.716], [-0.025, 2.873, -5.902], [2.468, 7.19, -5.902], [4.988, -0.014, -5.285], [2.496, 4.303, -5.286], [1.749, 8.516, -4.538], [4.216, 1.551, -4.528], [1.495, 2.866, -4.54], [4.241, 4.2, -4.538], [1.724, 5.868, -4.528], [3.987, 7.182, -4.54], [2.492, 1.439, -3.657], [0.0, 5.755, -3.657], [0.0, 2.878, -3.064], [2.492, 7.194, -3.064], [0.757, 4.445, -2.24], [3.249, 2.75, -2.24], [0.979, 1.439, -2.24], [3.249, 0.128, -2.24], [0.757, 7.066, -2.24], [3.471, 5.755, -2.24], [2.492, 4.316, -1.417], [0.0, 0.0, -1.417], [2.492, 1.439, -0.823], [0.0, 5.755, -0.823], [4.228, 1.311, 0.0], [1.736, 3.006, 0.0], [4.005, 4.316, 0.0], [1.736, 5.627, 0.0], [4.228, 7.322, 0.0], [1.513, 8.633, 0.0], [0.0, 2.878, 0.823], [2.492, 7.194, 0.823], [2.492, 4.316, 1.417], [4.984, 8.633, 1.417], [3.249, 5.884, 2.24], [0.757, 4.188, 2.24], [3.471, 2.878, 2.24], [0.757, 1.567, 2.24], [3.249, 8.505, 2.24], [0.979, 7.194, 2.24], [0.0, 5.755, 3.064], [2.492, 1.439, 3.064], [0.0, 2.878, 3.657], [2.492, 7.194, 3.657], [1.731, 2.745, 4.51], [4.234, 4.443, 4.508], [1.513, 5.763, 4.511], [4.223, 7.061, 4.51], [1.742, 0.126, 4.508], [4.005, 1.446, 4.511], [2.492, 4.317, 5.288], [4.984, 8.633, 5.288], [-0.0, 5.756, 5.905], [2.492, 1.44, 5.905], [3.248, 5.622, 6.749], [3.247, 3.011, 6.75], [0.755, 1.305, 6.749], [0.981, 4.319, 6.753], [0.755, 7.328, 6.75], [3.473, 0.002, 6.753], [4.984, 2.876, 7.522], [2.492, 7.192, 7.522], [2.492, 4.317, 8.134], [4.984, 8.634, 8.134], [1.546, 2.85, 8.987], [4.038, 7.167, 8.987], [1.696, 5.875, 8.993], [4.189, 1.559, 8.993], [1.744, 8.544, 9.01], [4.236, 4.228, 9.01], [4.957, 5.736, 10.356], [2.465, 1.42, 10.356], [2.512, 7.156, 10.487], [0.02, 2.839, 10.487], [2.447, 4.321, 11.796], [4.939, 0.005, 11.796], [3.669, 2.161, 12.586], [1.177, 6.478, 12.586], [2.448, 0.028, 12.587], [4.94, 4.345, 12.587], [3.673, 6.492, 13.384], [1.181, 2.176, 13.384], [1.251, 5.023, 14.785], [3.743, 0.706, 14.785], [3.644, 3.64, 14.791], [1.152, 7.956, 14.791], [1.201, 2.171, 16.196], [3.693, 6.488, 16.196], [4.94, 4.33, 16.994], [2.448, 0.013, 16.994], [3.692, 2.172, 16.994], [1.2, 6.489, 16.994], [2.448, 4.332, 17.801], [4.94, 0.016, 17.801], [0.011, 2.863, 19.192], [2.503, 7.179, 19.192], [2.395, 1.485, 19.191], [4.887, 5.802, 19.191]]}, "structure_relaxed_in_r2scan": {"lattice_angstrom": [[4.984, 0.0, 0.0], [0.0, 8.633, 0.0], [0.089, -2.171, 34.018]], "species": ["Ta", "Ta", "Si", "Si", "Si", "Si", "Ta", "Ta", "Ta", "Ta", "Ta", "Ta", "O", "O", "O", "O", "O", "O", "Ga", "Ga", "Ga", "Ga", "O", "O", "O", "O", "O", "O", "Ga", "Ga", "Ga", "Ga", "O", "O", "O", "O", "O", "O", "Ga", "Ga", "Ga", "Ga", "O", "O", "O", "O", "O", "O", "Ga", "Ga", "Ga", "Ga", "O", "O", "O", "O", "O", "O", "Ga", "Ga", "Ga", "Ga", "O", "O", "O", "O", "O", "O", "Ga", "Ga", "Ga", "Ga", "O", "O", "O", "O", "O", "O", "Ga", "Ga", "Ga", "Ga", "O", "O", "O", "O", "O", "O", "Ga", "Ga", "Ga", "Ga", "O", "O", "O", "O", "O", "O", "Ta", "Ta", "Ta", "Ta", "Ta", "Ta", "Si", "Si", "Si", "Si", "Ta", "Ta", "Ta", "Ta", "Ta", "Ta", "Ta", "Ta", "Si", "Si", "Si", "Si", "Ta", "Ta", "Ta", "Ta", "Ta", "Ta"], "cartesian_positions_angstrom": [[-0.122, 2.214, -13.441], [2.37, 6.531, -13.441], [3.602, 4.357, -12.655], [1.11, 0.041, -12.655], [2.366, 2.2, -12.654], [-0.127, 6.516, -12.654], [1.111, 4.357, -11.83], [3.604, 0.041, -11.83], [1.052, 1.511, -10.534], [3.544, 5.827, -10.534], [3.635, 2.889, -10.506], [1.143, 7.206, -10.505], [4.344, 1.433, -9.171], [1.852, 5.75, -9.17], [1.614, 0.108, -9.018], [4.106, 4.425, -9.018], [2.037, 2.678, -9.012], [4.529, 6.994, -9.012], [4.942, 8.623, -8.052], [2.45, 4.307, -8.052], [2.459, 1.414, -7.619], [4.951, 5.73, -7.619], [3.441, 8.634, -6.793], [0.949, 4.317, -6.793], [0.761, 1.304, -6.705], [3.253, 5.62, -6.705], [0.742, 7.29, -6.691], [3.234, 2.973, -6.691], [-0.009, 2.865, -5.915], [2.483, 7.182, -5.915], [5.004, -0.011, -5.271], [2.512, 4.306, -5.271], [1.752, 8.498, -4.483], [4.228, 1.553, -4.483], [1.508, 2.878, -4.49], [4.244, 4.182, -4.483], [1.736, 5.869, -4.483], [4.0, 7.195, -4.49], [2.492, 1.439, -3.657], [0.0, 5.755, -3.657], [0.0, 2.878, -3.064], [2.492, 7.194, -3.064], [0.757, 4.445, -2.24], [3.249, 2.75, -2.24], [0.979, 1.439, -2.24], [3.249, 0.128, -2.24], [0.757, 7.066, -2.24], [3.471, 5.755, -2.24], [2.492, 4.316, -1.417], [0.0, 0.0, -1.417], [2.492, 1.439, -0.823], [0.0, 5.755, -0.823], [4.228, 1.311, 0.0], [1.736, 3.006, 0.0], [4.005, 4.316, 0.0], [1.736, 5.627, 0.0], [4.228, 7.322, 0.0], [1.513, 8.633, 0.0], [0.0, 2.878, 0.823], [2.492, 7.194, 0.823], [2.492, 4.316, 1.417], [4.984, 8.633, 1.417], [3.249, 5.884, 2.24], [0.757, 4.188, 2.24], [3.471, 2.878, 2.24], [0.757, 1.567, 2.24], [3.249, 8.505, 2.24], [0.979, 7.194, 2.24], [0.0, 5.755, 3.064], [2.492, 1.439, 3.064], [0.0, 2.878, 3.657], [2.492, 7.194, 3.657], [1.734, 2.747, 4.478], [4.229, 4.445, 4.476], [1.511, 5.757, 4.477], [4.227, 7.064, 4.478], [1.737, 0.128, 4.476], [4.004, 1.44, 4.477], [2.491, 4.316, 5.292], [4.984, 8.633, 5.292], [-0.001, 5.754, 5.911], [2.491, 1.438, 5.911], [3.24, 5.623, 6.712], [3.251, 3.012, 6.714], [0.748, 1.307, 6.712], [0.978, 4.309, 6.714], [0.759, 7.328, 6.714], [3.47, -0.007, 6.714], [4.982, 2.874, 7.533], [2.489, 7.191, 7.533], [2.49, 4.316, 8.122], [4.982, 8.633, 8.122], [1.531, 2.843, 8.948], [4.023, 7.16, 8.948], [1.695, 5.878, 8.96], [4.187, 1.562, 8.96], [1.744, 8.533, 8.976], [4.236, 4.216, 8.976], [4.957, 5.751, 10.356], [2.465, 1.434, 10.356], [2.515, 7.17, 10.474], [0.023, 2.853, 10.474], [2.452, 4.326, 11.763], [4.944, 0.009, 11.763], [3.674, 2.166, 12.566], [1.182, 6.483, 12.566], [2.45, 0.03, 12.569], [4.942, 4.346, 12.569], [3.675, 6.49, 13.364], [1.183, 2.174, 13.364], [1.227, 5.035, 14.765], [3.719, 0.718, 14.765], [3.671, 3.63, 14.762], [1.179, 7.947, 14.762], [1.206, 2.177, 16.21], [3.698, 6.493, 16.21], [4.941, 4.335, 16.971], [2.449, 0.019, 16.971], [3.699, 2.177, 16.966], [1.207, 6.494, 16.966], [2.45, 4.335, 17.727], [4.942, 0.018, 17.727], [-0.017, 2.886, 19.176], [2.475, 7.202, 19.176], [2.424, 1.484, 19.166], [4.916, 5.801, 19.166]]}}], "notes_on_the_results": {"notes": ["in cell 1 the two interfaces together hold much more O than the semiconductor's formula gives, as the search could add and remove atoms; a real contact with less O to draw on could have another barrier", "at electron barriers under 0.27 eV the Fermi level is inside r²SCAN's own conduction band, whose electrons may hold the barrier up", "a negative interface energy may mean that the two crystals gain by reacting, or may come from where a free chemical potential was put in its range. The barrier is that of the arrangements found, and another search could give a different one", "the search could add or remove atoms at the chemical potentials given, as if from a reservoir, and the interface energy includes what that gained; had the two crystals been their only source, with pure elements left over, the same cells would give 1.07 J/m², or less if those elements reacted in turn"]}, "run_times": ["structure search with the learned potential PET-MAD, 2 runs (126 to 134 atoms): 640 to 828 s each on 16 vCPUs (AMD EPYC, Intel Xeon).", "r²SCAN relaxation in our DFT code (126 atoms): 242 s on 16 vCPUs (AMD EPYC).", "r²SCAN single point in our DFT code (126 atoms): 594 s on 16 vCPUs (AMD EPYC)."]}